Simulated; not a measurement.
{"formula": "ZrGa3", "space_group": "I4/mmm", "property": "relaxed structure and formation energy", "method": {"name": "r²SCAN", "program": "dft", "known_error": "On alloys and other crystals with few anions or none in our tests, it missed measured formation enthalpies by 0.05 eV per atom and volumes by 1.5% on average."}, "notes": ["A learned potential took the relaxation's first steps, and DFT finished it. No distortion of lower symmetry was looked for, except any that an order of spins or orbitals brings, so the crystal may be unstable against one.", "The hull is built from a list of measured and predicted phases of these elements, in the same method. Most of those were relaxed by a learned potential and then loosely by DFT, which in a few left the potential's cell as it was.", "In our tests the cohesive energies of 22 transition metals missed by 0.4 eV per atom on average, and a compound carries its elements' errors in proportion.", "The states at the Fermi level are averaged over about 0.1 eV.", "A label such as Ga1 counts that element's sites, in the structure's order.", "The formation energy is relative to ω-Zr (lower in r²SCAN than its usual form) and α-Ga.", "The relaxed crystal is itself among the listed phases, one from the Materials Project."], "structure": {"cell": {"a": 3.951, "c": 17.463}, "sites": [["Zr", "4e", 0, 0, 0.1184], ["Ga", "4c", 0, 0.5, 0], ["Ga", "4d", 0, 0.5, 0.25], ["Ga", "4e", 0, 0, 0.3767]], "relaxed_in": "r²SCAN", "before_relaxation": {"source": "a calculated one from the Materials Project", "space_group": "I4/mmm", "cell": {"a": 3.95, "c": 17.488}, "sites": [["Zr", "4e", 0, 0, 0.1185], ["Ga", "4c", 0, 0.5, 0], ["Ga", "4d", 0, 0.5, 0.25], ["Ga", "4e", 0, 0, 0.3761]]}}, "values": {"formation_energy_eV_per_atom": -0.521, "energy_above_hull_meV_per_atom": 0, "cohesive_energy_eV_per_atom": 4.07, "band_gap_eV": 0.0, "states_at_fermi_level_per_eV_per_atom": 0.21, "unenhanced_sommerfeld_coefficient_mJ_per_K2_per_mol_of_atoms": 0.5, "density_g_per_cm3": 7.32, "volume_Å3_per_atom": 17.04, "magnetic_order": "none", "dimensions_of_bonding": 3, "is_polar": false, "nearest_neighbours_Å": {"Ga–Ga": 2.79, "Zr–Ga": 2.8}, "neighbours": {"Zr": "12 Ga (4 at 2.80, 4 at 2.86 and 4 at 3.03 Å) [cuboctahedron]", "Ga1": "8 Ga (4 at 2.79 and 4 at 2.92 Å) and 4 Zr at 2.86 Å [cuboctahedron]", "Ga2": "8 Ga (4 at 2.79 and 4 at 2.97 Å) and 4 Zr at 3.03 Å [cuboctahedron]", "Ga3": "4 Zr at 2.80 Å and 8 Ga (4 at 2.92 and 4 at 2.97 Å) [cuboctahedron]"}, "shortest_distances_of_other_pairs_Å": {"Zr–Zr": 3.95}, "lowest_mixture_of_other_formulas": [{"formula": "ZrGa2", "space_group": "Imma", "share_of_atoms": 0.75, "formation_energy_eV_per_atom": -0.642, "structure_is_from": "our own calculations"}, {"formula": "Ga", "share_of_atoms": 0.25}], "energy_above_that_mixture_meV_per_atom": -40}, "measured": ["Measured on ZrGa3 (tetragonal, I4/mmm): Sommerfeld coefficient 0.625 mJ/(K²·mol of atoms)."], "notes_on_the_results": {"notes": ["The ZrGa₂ in the mixture lies 26 meV per atom below a measured form, which is in space group Cmmm (COD 1522709).", "Another structure of this formula, one from the Materials Project in space group I4/mmm too but with its atoms arranged differently, lies 13 meV per atom above the crystal.", "No moments survive from a start with parallel spins."]}, "run_times": {"relaxation_and_ground_state": ["The learned potential PET-MAD, first guess at the structure, which DFT may not use (8 atoms): 15 s on 4 vCPUs (AMD EPYC).", "r²SCAN single point, 4 runs (8 atoms): from 5 s (243 k-points, light settings) to 16 s (243 k-points, spin-polarised, light settings) on 4 vCPUs, summing to 43 s.", "r²SCAN relaxation (8 atoms, 400 k-points, 6 steps): 41 s on 4 vCPUs (Intel Xeon 6975P-C).", "r²SCAN single point with band energies (8 atoms, 400 k-points, bands at 157 k-points): 18 s on 4 vCPUs (Intel Xeon 6975P-C).", "Together these used 7.8 vCPU-minutes."]}}